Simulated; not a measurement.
{"formula": "Sr2HfVO6", "space_group": "C2/m", "property": "refractive index and optical absorption", "method": {"name": "r²SCAN+U by independent particles, moved to HSE06's gap, without excitons, local fields, phonons or spin–orbit coupling", "program": "dft", "known_error": "We have no test on magnets, and in our tests on 54 other crystals with direct gaps over 1.2 eV, it missed the refractive index measured below the gap by 3% on average."}, "notes": ["HSE06 can hold up moments and open a false gap in a compound that is really a metal, as many with one d electron or a mixed valence are.", "The onsets share the error of HSE06's gap. In our tests on seven magnetic oxides of Ti or V, HSE06's gap was 0.9 to 2.2 eV wider than the measured one.", "The remaining notes are on the crystal's structure and ground state.", "r²SCAN+U can choose the wrong magnetic order, or give one to a crystal that really has none.", "A U can give moments to a compound with one d electron that really has none, as it does the metal SrVO₃, and VO₂, whose ions really pair."], "caution": "Some of these results are doubtful; see the notes after them.", "values": {"refractive_index_at_long_wavelengths": 2.11, "electronic_permittivity": 4.45, "refractive_index_at_589_nm": 2.18, "refractive_index_at_589_nm_by_polarisation": {"nearly perpendicular to the ab plane": 2.13, "along b": 2.16, "at 6° from a": 2.25}, "birefringence_at_long_wavelengths": 0.088, "birefringence_at_589_nm": 0.114, "abbe_number": null, "onset_of_direct_absorption_at_1_per_μm_eV": 2.55, "onset_above_band_gap_eV": 0.14, "onset_of_direct_absorption_at_10_per_μm_eV": 4.32, "direct_absorption_at_589_nm_per_μm": 0, "efficiency_of_an_ideal_solar_cell_0.5_μm_thick_by_direct_absorption_percent": 8.4}, "structure": {"cell": {"a": 7.81, "b": 8.077, "c": 5.576, "beta": 134.39}, "sites": [["Sr", "4g", 0, 0.2492, 0], ["Hf", "2c", 0, 0, 0.5], ["V", "2d", 0, 0.5, 0.5], ["O", "4h", 0, 0.2549, 0.5], ["O", "4i", 0.2183, 0, 0.0109], ["O", "4i", 0.3004, 0, 0.5739]], "relaxed_in": "r²SCAN+U (U = 1 eV on V)", "starting_structure": "a calculated one from the Alexandria database"}, "ground_state": {"method": "r²SCAN+U", "program": "dft", "energy_above_hull_meV_per_atom": 22, "magnetic_order": "antiferromagnetic"}, "notes_on_the_results": {"notes": ["Every transition is moved up by 1.46 eV, which makes the least direct gap 2.41 eV, as in HSE06. That is also its band gap.", "The transition across r²SCAN+U's least direct gap is forbidden or nearly so: its Kane energy 2|p|²/m is under 0.01 eV. No transition at that point up to 3.0 eV higher has a mean Kane energy of 1 eV.", "Some polarisation reaches 1 per μm at 2.50 eV, and each has done so by 3.70 eV. But they don't all reach it at once until 3.88 eV.", "Up to 9 eV, the mean ε₂, smoothed, has peaks of 0.24 at 2.7 eV, 3.8 at 5.0 eV, 2.8 at 5.7 eV and 6.2 at 8.4 eV.", "The mean index rises by 0.0819 from 656 to 486 nm, for an Abbe number of 14.4, which doesn't count, since the crystal absorbs at or near those wavelengths.", "Sunlight (AM1.5G) offers 7.4 mA/cm² above the band gap of 2.41 eV, of which a film 500 nm thick on a mirror, with no reflection at its front, absorbs 4.3. With only the radiative loss of a perfect absorber with that gap, a film's efficiency would be 8.4%. That is as uncertain as the absorption near the edge.", "The shift exceeds the gap that it corrects, so the strength of the absorption near the edge is uncertain. Where that absorption is strong, the index is uncertain too, even at long wavelengths. In a magnet one shift for all transitions is crude, and those within an ion's own shell, which colour many such crystals, are missing.", "The remaining notes are on the crystal's structure and ground state.", "The crystal's relaxation began in space group P-1 with 10 atoms in the primitive cell, and ended within 0.03 Å of the higher symmetry of space group C2/m."]}, "run_times": {"this_property": ["HSE06 single point with band energies (20 atoms, 32 k-points, bands at 2 k-points, spin-polarised): 1.8 min on 16 vCPUs (AMD EPYC).", "r²SCAN+U single point with independent-particle optics, 2 runs (20 atoms, 196 k-points, spin-polarised): 2.0 min (1 k-point for the optics, 66 empty bands) and 31 min (97 empty bands) on 16 vCPUs (AMD EPYC).", "Together these used 9.3 vCPU-hours."]}}